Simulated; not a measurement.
{"formula": "AlRhO3", "space_group": "P6_3/mmc", "property": "effective masses", "method": {"name": "r²SCAN without spin–orbit coupling or phonons, as the bare bands' conductivity masses, averaged over each edge's carriers at 300 K", "program": "The DFT code and BoltzTraP2 26.3.1"}, "notes": ["A carrier's mass is the harmonic mean over directions.", "The distance to the next band is the least at one k-point, among the states within 0.1 eV of the edge.", "Coordinates of k are in the reciprocal axes of the conventional cell.", "The remaining notes are on the crystal's structure and ground state.", "In our tests on compounds of Rh, Ir, Pd, Pt or Au with oxygen or a halogen, the gap in r²SCAN was typically 30 to 50% narrower than HSE06's, which may itself be too wide."], "caution": "Some of these results are doubtful; see the notes after them.", "values": {"electron_mass_mₑ": 1.5, "electron_masses_by_direction_mₑ": {"in the ab plane": 1.5, "along c": 1.5}, "electron_density_of_states_mass_mₑ": 4.7, "effective_density_of_conduction_states_at_300_K_per_cm3": 2.5e+20, "conduction_bottom_at": "near k = (0.28, 0, 0)", "distance_to_the_next_conduction_band_eV": 0.12, "hole_mass_mₑ": 7.9, "hole_masses_by_direction_mₑ": {"in the ab plane": 10, "along c": 5.5}, "hole_density_of_states_mass_mₑ": 18, "effective_density_of_valence_states_at_300_K_per_cm3": 1.8e+21, "valence_top_at": "near k = (0.1, 0, 0)", "distance_to_the_next_valence_band_eV": 0.0}, "structure": {"cell": {"a": 3.116, "c": 11.757}, "sites": [["Al", "2c", "1/3", "2/3", 0.25], ["Rh", "2a", 0, 0, 0], ["O", "2b", 0, 0, 0.25], ["O", "4f", "1/3", "2/3", 0.0861]], "relaxed_in": "r²SCAN", "starting_structure": "a calculated one from the Materials Project"}, "ground_state": {"method": "r²SCAN", "program": "dft", "energy_above_hull_meV_per_atom": 39, "magnetic_order": "none"}, "notes_on_the_results": {"notes": ["HSE06 puts the valence top near k = (0.25, 0, 0), so the holes' masses may differ from these.", "The gap of these bands, 2.23 eV, is well under HSE06's with spin–orbit coupling, 3.84, but HSE06 can overstate the gaps of such compounds, so either may be the nearer.", "The remaining notes are on the crystal's structure and ground state.", "The crystal lies 39 meV per atom above another structure of this formula, one from our own calculations in space group P6_3/mmc too but with its atoms arranged differently."], "on_the_method": {"known_error": "We have no test on bands as narrow as its holes', whose masses depend strongly on the functional, and whose real carriers often hop as small polarons."}}, "run_times": {"this_property": ["r²SCAN single point with band energies, 4 runs (10 atoms, 128 k-points): from 6 s (bands at 1 k-point) to 11 s (bands at 202 k-points) on 4 vCPUs (AMD EPYC), summing to 37 s.", "r²SCAN single point with band energies, 2 runs (10 atoms, 128 k-points, bands at 320 k-points): 10 s each on 16 vCPUs (AMD EPYC).", "BoltzTraP2, band interpolation and Boltzmann transport (10 atoms, 8 bands, 385 irreducible k-points): 13 s on 4 vCPUs (Intel Xeon).", "Together these used 8.7 vCPU-minutes."]}}